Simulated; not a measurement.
{"material": "amorphous Al₄₆Lu₃₈Hf₁₆ oxide", "nominal_atomic_percent": {"Al": 17.83, "Hf": 6.2, "Lu": 14.73, "O": 61.24}, "how_its_cells_were_made": "The learned potential PET-MAD-S 1.6 cooled 6 melts of about 98 atoms (starting temperature 3400 to 4100 K) at 75 to 90 K/ps, with its pressure corrected to DFT's, to 45% of their starting temperature, and then to 300 K in a few ps. VASP, in r²SCAN+rVV10 without spin, then relaxed each glass's atoms and volume at 0 K. Springs kept the hot anions from pairing. So fast a quench leaves more disorder than a real glass has, and the composition may really crystallise or unmix.", "cell": "Number 3 of 6. One cell's values scatter about the glass's.", "atoms_in_the_cell": {"Al": 18, "Hf": 6, "Lu": 14, "O": 60}, "structure": {"method": "A learned potential's quench, last relaxed in r²SCAN+rVV10 by our DFT code.", "cubic_cell_side_angstrom": 10.934, "positions_angstrom": {"Al": [[7.53, 8.54, 0.15], [9.92, 4.99, 9.84], [2.17, 4.13, 0.96], [5.42, 1.34, 3.56], [3.95, 7.57, 8.45], [9.2, 7.76, 8.76], [2.86, 8.97, 1.91], [6.53, 8.17, 6.83], [4.72, 2.67, 7.33], [3.18, 1.65, 5.13], [0.46, 2.92, 5.8], [5.5, 10.64, 1.03], [2.53, 6.83, 10.48], [5.11, 4.57, 2.56], [5.66, 6.03, 10.91], [8.0, 6.25, 1.48], [10.0, 2.19, 0.11], [2.29, 10.47, 7.71]], "Hf": [[10.12, 3.66, 2.8], [10.79, 10.72, 2.49], [10.43, 10.41, 6.45], [7.15, 0.41, 6.78], [9.27, 5.72, 4.91], [6.67, 3.46, 5.3]], "Lu": [[4.97, 10.62, 9.17], [4.29, 7.24, 4.95], [7.46, 9.44, 3.56], [6.92, 5.39, 8.13], [8.88, 1.3, 4.36], [4.57, 3.08, 10.38], [9.99, 10.57, 9.58], [2.06, 4.99, 4.24], [0.15, 6.93, 1.43], [9.39, 2.5, 8.04], [0.8, 7.29, 7.29], [2.61, 0.61, 0.58], [1.66, 2.33, 8.84], [1.04, 8.3, 4.34]], "O": [[2.33, 6.97, 8.74], [7.11, 6.93, 10.54], [2.28, 6.7, 5.67], [3.71, 1.08, 3.58], [10.8, 4.4, 4.92], [1.38, 9.3, 6.56], [4.31, 7.0, 10.24], [4.01, 9.76, 0.87], [0.58, 0.35, 8.16], [8.5, 3.43, 4.14], [5.81, 3.11, 3.25], [3.56, 3.16, 8.52], [10.67, 8.71, 2.43], [7.56, 5.32, 5.78], [10.65, 1.82, 3.23], [9.14, 3.09, 1.28], [10.37, 6.43, 8.87], [2.86, 0.84, 6.67], [5.77, 4.05, 7.05], [6.29, 5.58, 1.65], [6.68, 1.1, 4.8], [3.62, 9.26, 8.17], [4.69, 2.48, 5.59], [2.02, 2.95, 5.06], [0.07, 10.31, 4.5], [10.31, 7.26, 5.55], [1.57, 5.51, 0.11], [4.26, 5.41, 3.88], [8.79, 10.85, 2.7], [7.82, 7.4, 7.74], [6.27, 9.73, 7.59], [1.97, 7.99, 0.73], [6.28, 8.25, 5.08], [7.83, 2.39, 6.57], [6.03, 10.82, 2.65], [1.18, 3.99, 2.36], [9.02, 5.81, 2.95], [5.8, 4.67, 9.86], [5.15, 7.08, 7.27], [0.12, 0.72, 0.46], [8.46, 10.25, 5.47], [8.85, 0.23, 7.78], [2.42, 2.68, 0.01], [3.18, 8.33, 3.5], [0.42, 3.37, 7.47], [10.82, 3.41, 10.04], [6.47, 9.87, 10.73], [7.71, 8.04, 1.86], [0.94, 6.45, 3.24], [8.63, 4.37, 8.78], [5.67, 1.35, 8.05], [9.43, 5.79, 0.45], [2.8, 0.37, 9.39], [8.97, 1.45, 9.89], [4.89, 1.14, 0.2], [10.34, 1.53, 5.97], [9.05, 8.74, 10.25], [10.23, 8.91, 7.94], [1.83, 10.37, 2.16], [3.96, 4.38, 1.21]]}}, "density": {"method": "The volume that VASP's r²SCAN+rVV10 gave after the learned potential's quench.", "known_error": "It was 4% from the measured density (root mean square) in 45 oxide glasses and dense films.", "g_per_cm3": 6.31}, "thermal_conductivity": {"method": "Calculated by the harmonic theory of Allen and Feldman, in r²SCAN+rVV10 without spin, by our plane-wave PAW DFT code. That relaxed the cell's atoms again at its volume, to 0.003 eV/Å, and found its force constants by perturbation theory, at 500 eV and Γ. They were interpolated to 4×4×4 wavevectors, with the long-ranged forces of the Born charges. A mode's diffusivity sums its couplings to the others by the heat flux, and we gave that sum's delta function a Gaussian's standard deviation of 1.2 meV, which is four spacings of the lower half of the modes. The modes have Bose–Einstein statistics, and the structure is frozen at every temperature. Anharmonicity, the long free paths of sound waves, any electrons' heat and a film's interfaces are left out.", "known_error": "It usually reads low, and it failed its check on films. For about 55 bulk oxide glasses at room temperature, it gave a median 0.8 of the measured value, and 0.65 to 1.1 for eight in ten. About a quarter of those were measured as diffusivities, which we multiplied by our own heat capacities. For 19 oxide and nitride films the median was 0.8 too, but that range was 0.5 to 1.6, and it predicted the changes between one laboratory's films no better than assuming none. In–Zn and In–Ga–Zn oxides read 0.45 to 0.75, and no oxide of Hf or Zr could be checked. Other temperatures are nearly unchecked, and the cold values can be much lower still, as Si₃N₄'s was at 100 K.", "at_300_k_w_per_m_k": 0.705, "along_x_y_and_z_at_300_k_w_per_m_k": [0.691, 0.7, 0.722], "by_temperature_w_per_m_k": {"100 K": 0.335, "150 K": 0.47, "200 K": 0.572, "250 K": 0.649, "300 K": 0.705, "400 K": 0.777, "500 K": 0.819, "600 K": 0.845}}, "dielectric_response": {"method": "Perturbation theory in r²SCAN+rVV10 by our DFT code, on a shifted 2×2×2 mesh, with the ions' part from the harmonic modes at Γ. One soft mode can dominate that part in a cell.", "known_error": "These weren't themselves checked against measurements. In 356 oxide cells both constants were a median 2% above those of a method in VASP, whose static constant erred by about 25% against measured oxides. That one was 1.6 to 1.8 times too high for five of nine films with much La or Zr, and only 0.4 to 0.6 of the four highest measured constants, those of Nb₂O₅, SrTa₂O₆, LaLuO₃ and a bismuth borate.", "electronic_dielectric_constant": 3.27, "static_dielectric_constant": 11.1, "mean_born_charges_e": {"Al": 2.73, "Hf": 4.49, "Lu": 3.43, "O": -2.07}}, "run_times": ["r²SCAN+rVV10 relaxation, perturbation theory with a field and Allen–Feldman sums in our DFT code (98 atoms): 620 s on 16 vCPUs (AMD EPYC)."]}